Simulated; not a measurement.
{"material": "amorphous Si₅₀Al₄₀Ge₁₀ oxide", "nominal_atomic_percent": {"Al": 14.29, "Ge": 3.57, "O": 64.29, "Si": 17.86}, "how_its_cells_were_made": "The learned potential PET-MAD-S 1.6 cooled 6 melts of about 98 atoms (starting temperature 4000 to 4300 K) at 88 to 96 K/ps, with its pressure corrected to DFT's, to 45% of their starting temperature, and then to 300 K in a few ps. VASP, in r²SCAN+rVV10 without spin, then relaxed each glass's atoms and volume at 0 K. Springs kept the hot anions from pairing. So fast a quench leaves more disorder than a real glass has, and the composition may really crystallise or unmix.", "cell": "Number 4 of 6. One cell's values scatter about the glass's.", "atoms_in_the_cell": {"Al": 14, "Ge": 3, "O": 63, "Si": 18}, "structure": {"method": "A learned potential's quench, last relaxed in r²SCAN+rVV10 by our DFT code.", "cubic_cell_side_angstrom": 11.039, "positions_angstrom": {"Al": [[8.1, 2.64, 4.2], [3.98, 6.92, 0.08], [7.49, 5.48, 2.78], [2.59, 1.22, 10.65], [9.89, 4.03, 2.74], [8.97, 4.2, 9.65], [6.95, 9.22, 10.84], [2.91, 1.51, 8.01], [6.69, 3.78, 11.01], [6.75, 9.89, 4.91], [1.85, 10.7, 5.57], [0.98, 4.08, 10.79], [8.14, 1.21, 10.68], [0.14, 1.71, 3.49]], "Ge": [[10.51, 8.44, 2.34], [8.04, 10.51, 2.24], [3.8, 3.85, 0.76]], "O": [[5.04, 3.34, 10.73], [0.9, 9.43, 2.37], [9.5, 2.28, 3.12], [10.62, 1.83, 7.45], [3.33, 5.47, 0.9], [3.93, 6.96, 4.82], [10.47, 4.03, 6.18], [5.65, 0.12, 5.29], [9.0, 5.46, 1.82], [3.91, 1.0, 9.48], [7.17, 6.96, 8.08], [5.55, 0.05, 7.85], [8.42, 4.4, 3.85], [10.84, 3.21, 9.8], [1.3, 10.08, 7.12], [8.55, 2.2, 5.79], [9.76, 5.63, 10.26], [6.61, 1.32, 9.85], [8.87, 6.65, 6.02], [7.89, 0.89, 1.33], [5.53, 9.97, 10.21], [2.34, 2.93, 0.16], [5.38, 8.91, 3.87], [2.42, 10.98, 0.7], [2.96, 3.2, 7.82], [7.97, 10.6, 3.92], [7.44, 7.61, 10.6], [4.18, 3.1, 2.32], [9.84, 0.89, 9.76], [8.29, 3.0, 10.84], [9.27, 9.44, 1.66], [7.37, 8.82, 6.1], [6.66, 9.44, 1.62], [1.47, 1.26, 9.17], [0.92, 0.84, 4.73], [6.89, 7.08, 2.77], [0.89, 7.59, 8.29], [6.35, 6.45, 5.67], [4.47, 4.71, 6.24], [8.75, 3.58, 8.07], [5.2, 6.45, 9.97], [10.21, 9.51, 8.57], [2.01, 4.4, 5.72], [4.5, 9.12, 6.37], [3.29, 0.53, 6.58], [0.4, 0.99, 1.91], [2.72, 9.48, 4.6], [0.38, 3.66, 3.74], [0.18, 6.08, 4.84], [6.53, 4.28, 1.74], [8.35, 10.23, 10.37], [10.74, 8.42, 6.13], [2.8, 5.91, 7.81], [9.77, 7.86, 3.79], [2.8, 7.58, 10.05], [6.45, 2.44, 3.68], [0.09, 10.12, 11.0], [4.63, 7.83, 1.44], [10.85, 7.22, 1.14], [7.29, 5.02, 9.9], [1.38, 5.41, 9.86], [5.47, 4.94, 3.83], [0.03, 4.49, 1.21]], "Si": [[1.99, 6.65, 9.04], [0.96, 10.65, 1.28], [0.53, 4.53, 5.15], [5.45, 0.31, 9.42], [4.75, 10.74, 6.52], [5.01, 5.77, 5.17], [10.15, 7.23, 5.24], [0.32, 8.89, 7.55], [4.01, 8.59, 4.9], [6.74, 6.55, 9.6], [9.51, 2.91, 6.84], [10.15, 5.84, 0.73], [7.44, 7.27, 6.52], [5.82, 8.2, 2.39], [10.97, 1.83, 9.0], [5.59, 3.55, 2.96], [9.92, 10.24, 9.95], [3.03, 4.56, 6.98]]}}, "density": {"method": "The volume that VASP's r²SCAN+rVV10 gave after the learned potential's quench.", "known_error": "It was 4% from the measured density (root mean square) in 45 oxide glasses and dense films.", "g_per_cm3": 2.6}, "thermal_conductivity": {"method": "Calculated by the harmonic theory of Allen and Feldman, in r²SCAN+rVV10 without spin, by our plane-wave PAW DFT code. That relaxed the cell's atoms again at its volume, to 0.003 eV/Å, and found its force constants by perturbation theory, at 500 eV and Γ. They were interpolated to 4×4×4 wavevectors, with the long-ranged forces of the Born charges. A mode's diffusivity sums its couplings to the others by the heat flux, and we gave that sum's delta function a Gaussian's standard deviation of 1.5 meV, which is four spacings of the lower half of the modes. The modes have Bose–Einstein statistics, and the structure is frozen at every temperature. Anharmonicity, the long free paths of sound waves, any electrons' heat and a film's interfaces are left out.", "known_error": "It usually reads low, and it failed its check on films. For about 55 bulk oxide glasses at room temperature, it gave a median 0.8 of the measured value, and 0.65 to 1.1 for eight in ten. About a quarter of those were measured as diffusivities, which we multiplied by our own heat capacities. For 19 oxide and nitride films the median was 0.8 too, but that range was 0.5 to 1.6, and it predicted the changes between one laboratory's films no better than assuming none. In–Zn and In–Ga–Zn oxides read 0.45 to 0.75, and no oxide of Hf or Zr could be checked. Other temperatures are nearly unchecked, and the cold values can be much lower still, as Si₃N₄'s was at 100 K.", "at_300_k_w_per_m_k": 0.925, "along_x_y_and_z_at_300_k_w_per_m_k": [0.904, 0.852, 1.02], "by_temperature_w_per_m_k": {"100 K": 0.454, "150 K": 0.636, "200 K": 0.765, "250 K": 0.857, "300 K": 0.925, "400 K": 1.02, "500 K": 1.07, "600 K": 1.11}}, "dielectric_response": {"method": "Perturbation theory in r²SCAN+rVV10 by our DFT code, on a shifted 2×2×2 mesh, with the ions' part from the harmonic modes at Γ. One soft mode can dominate that part in a cell.", "known_error": "These weren't themselves checked against measurements. In 356 oxide cells both constants were a median 2% above those of a method in VASP, whose static constant erred by about 25% against measured oxides. That one was 1.6 to 1.8 times too high for five of nine films with much La or Zr, and only 0.4 to 0.6 of the four highest measured constants, those of Nb₂O₅, SrTa₂O₆, LaLuO₃ and a bismuth borate.", "electronic_dielectric_constant": 2.37, "static_dielectric_constant": 5.47, "mean_born_charges_e": {"Al": 2.69, "Ge": 3.07, "O": -1.66, "Si": 3.19}}, "run_times": ["r²SCAN+rVV10 relaxation, perturbation theory with a field and Allen–Feldman sums in our DFT code (98 atoms): 426 s on 16 vCPUs (AMD EPYC)."]}